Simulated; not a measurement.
{"formula": "MoO3", "space_group": "P6/mmm", "property": "spin–orbit splittings at the band edges", "method": {"name": "r²SCAN with spin–orbit coupling", "program": "dft", "known_error": "In our tests on 11 semiconductors with no atom heavier than tellurium, r²SCAN's split-off energies were typically 5% under the measured ones (in Carrier and Wei, arXiv:cond-mat/0403409), while its gaps are usually too narrow, and its spin splittings have had only one test against measurement (Sakano et al., arXiv:1205.3005)."}, "notes": ["The bands, and so the gap, were made self-consistent with spin–orbit coupling, with no atom moved.", "The crystal has an inversion, which with time reversal keeps every level twofold, so no band's spins are split."], "caution": "The crystal's structure or ground state is in some doubt; see the notes after the results.", "structure": {"cell": {"a": 7.375, "c": 3.79}, "sites": [["Mo", "3f", 0.5, 0, 0], ["O", "3g", 0.5, 0, 0.5], ["O", "6l", 0.2149, 0.4298, 0]], "relaxed_in": "r²SCAN", "starting_structure": "a calculated one from the Alexandria database"}, "values": {"r²SCAN_gap_without_the_coupling_eV": 0.23, "r²SCAN_gap_with_the_coupling_eV": 0.22, "valence_top_at": "A", "conduction_bottom_at": "Γ", "valence_spin_splitting_meV": 0, "valence_spin_splitting_coefficient_α_eV_Å": 0, "conduction_spin_splitting_meV": 0, "conduction_spin_splitting_coefficient_α_eV_Å": 0}, "measured": ["Measured on MoO3 (Pnma): band gap 2.8 eV (powder, diffuse reflectance).", "Measured on MoO3 (α, Pnma): band gap 3.1 eV.", "Measured on MoO3 (α): band gap 3.0 eV (approximate, reported values vary from 2.7 to 3.2 eV)."], "ground_state": {"method": "r²SCAN", "program": "dft", "energy_above_hull_meV_per_atom": 111, "magnetic_order": "none"}, "notes_on_the_results": {"notes": ["Without the coupling, the valence edge at A has three levels within 41 meV. With it, the second pair of levels there lies 11 meV lower than the first, and the third 46 meV lower. The closest fit to one threefold level has a split-off energy of 15 meV. That doesn't count as a value, since unrelated levels can fit so small an energy by chance.", "Without the coupling, the conduction edge at Γ has three levels within 78 meV. With it, the second pair of levels there lies 34 meV higher than the first, and the third 128 meV higher. The closest fit to one threefold level has a split-off energy of 98 meV, with the reverse of the coupling's sign in p orbitals. That doesn't count as a value, since the fit misses one of the levels by 15 meV.", "The remaining notes are on the crystal's structure and ground state.", "The crystal lies 111 meV per atom above another structure of this formula, one from the Materials Project in space group P2_1/c.", "Another structure of this formula, a measured one (COD 9014987) in space group Pnma, lies 83 meV per atom below the crystal.", "In r²SCAN, a gap as narrow as this crystal's is often half the real one, or less."]}, "run_times": {"this_property": ["r²SCAN+SOC single point with band energies (12 atoms, 112 k-points, with a search for the band edges over many further k-points): 7 s on 16 vCPUs (AMD EPYC)."]}}